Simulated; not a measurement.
{"formula": "SrPdP", "space_group": "P6_3/mmc", "property": "Raman spectrum", "method": {"name": "harmonic modes at Γ, from force constants by perturbation theory in r²SCAN", "program": "The DFT code, with our own scripts for the modes and their symmetries", "known_error": "In our tests on 8 metals, half of 23 measured Raman lines were met within 2.1%, but three were 13 to 15% off."}, "notes": ["Only a few kinds of bond are examined in naming a mode's motion, so it may also stretch others.", "The lines' areas aren't calculated.", "The k-points can move a metal's low modes far: in our tests a denser mesh raised one by half in one metal, and made a large imaginary one real in another."], "caution": "Some of these results are doubtful; see the notes after them.", "structure": {"cell": {"a": 4.135, "c": 8.932}, "sites": [["Sr", "2a", 0, 0, 0], ["Pd", "2c", "1/3", "2/3", 0.25], ["P", "2d", "1/3", "2/3", 0.75]], "relaxed_in": "r²SCAN", "starting_structure": "a calculated one from the Materials Cloud three-dimensional crystals database, as copied in the data set Massive Atomic Diversity"}, "values": {"lines_allowed_by_symmetry": 2, "strongest_line_cm-1": null, "strongest_line_percent_of_area": null, "strongest_line_efficiency_1e-9_per_cm_per_sr": null, "total_efficiency_1e-9_per_cm_per_sr": null, "lines": [{"frequency_cm-1": 74, "symmetry": "E2g", "kinetic_energy_and_motion": "Pd 81%, P 19%"}, {"frequency_cm-1": 302, "symmetry": "E2g", "kinetic_energy_and_motion": "P 81%, Pd 19%; stretches Pd–P"}], "optical_modes_by_where_symmetry_allows_them": {"Raman": "2E2g", "infrared": "2A2u + 2E1u", "neither Raman nor infrared": "2B1g + B2u + E2u"}}, "ground_state": {"method": "r²SCAN", "program": "dft", "energy_above_hull_meV_per_atom": 0, "magnetic_order": "none"}, "notes_on_the_results": {"notes": ["In r²SCAN the crystal has no gap, so any laser would be in resonance.", "A separate calculation of its harmonic spectrum, by frozen waves, found no imaginary mode at its own wavevectors."]}, "run_times": {"this_property": ["r²SCAN DFPT Γ-point phonons with their ground state (6 atoms, 864 k-points): 2.2 min on 16 vCPUs (AMD EPYC)."]}}